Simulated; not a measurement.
{"formula": "ZrIrPdCu", "space_group": "Pmmm", "property": "optical response and colour of a metal", "method": {"name": "r²SCAN", "program": "dft", "known_error": "In our tests on 21 metals, its reflectance near 633 nm missed the measured one by 4 percentage points in the median, but by 19 to 28 in copper, TiN and AuAl₂, and in an earlier test by 38 in VN."}, "notes": ["The spectrum is that of independent particles, without local fields or spin–orbit coupling. The free electrons' damping isn't calculated, but taken as 0.1 eV. The transitions between bands are smeared by 0.1 eV, and their lifetimes, which would smooth peaks and dips, are left out.", "A reflectance is a flat surface's at normal incidence, and the colour is that of its mirror reflection in daylight. They and ε are means over polarisations. The film is free-standing and has that mean ε, and the sunlight is AM1.5G. The sphere is far smaller than the wavelength, and a value for a range is a mean over photon energy.", "r²SCAN puts the filled d bands of Cu too high, so any transitions from them begin too low, in a true metal by some tenths of an eV.", "The lowest plasmon is taken as the first energy at which ε₁ rises through zero with an ε₂ under 2, or under 5 if that zero is sharp. The strongest peak of energy loss can lie far higher. Over 8 eV ε₁ often grazes zero, so the plasmon can be many eV wide, and another zero could have counted. Its energy hasn't been tested against measurement."], "structure": {"cell": {"a": 3.701, "b": 3.949, "c": 4.164}, "sites": [["Zr", "1a", 0, 0, 0], ["Ir", "1f", 0.5, 0.5, 0], ["Pd", "1d", 0.5, 0, 0.5], ["Cu", "1g", 0, 0.5, 0.5]], "relaxed_in": "r²SCAN", "starting_structure": "a calculated one from the Alexandria database"}, "values": {"unscreened_plasma_energy_of_free_electrons_eV": 2.84, "least_unscreened_plasma_energy_over_polarisations_eV": 2.78, "polarisation_of_plasmon_and_onset": "none, as they are those of the mean ε", "lowest_plasmon_eV": 13.67, "interband_onset_eV": null, "reflectance_percent": {"450 nm": 65, "550 nm": 65, "633 nm": 62, "650 nm": 62}, "permittivity_at_633_nm": {"ε1": 22, "ε2": 44}, "interband_ε2": {"0.5 eV": 12, "0.75 eV": 13, "1 eV": 18, "1.25 eV": 24, "1.5 eV": 29, "2 eV": 44, "3 eV": 28, "5 eV": 9.3}, "colour_CIELAB": {"L*": 84, "a*": -1, "b*": -1, "C*": 1}, "sunlight_absorbed_by_an_opaque_piece_percent": 41, "daylight_through_a_10_nm_film_percent": 8, "width_of_hyperbolic_range_eV": 0.0, "absorption_of_a_small_sphere_in_water_um2_per_um3": {"400 to 700 nm": 7.0, "700 to 1350 nm": 1.8}, "mean_interband_ε2_from_800_to_2500_nm": 19}, "ground_state": {"method": "r²SCAN", "program": "dft", "energy_above_hull_meV_per_atom": 43, "magnetic_order": "none"}, "notes_on_the_results": {"notes": ["The free electrons' plasma energy is 2.84 eV (2.9 along a, 2.9 along b and 2.8 along c). The mean ε₁ first rises through zero at 0.45 eV, but with an ε₂ of 21 that is too damped to count as a plasmon. The lowest zero that is sharp, or has little loss, is the plasmon at 13.67 eV.", "Up to 8 eV, the mean ε₂ of the transitions between bands has a local peak of 47 at 2.2 eV. It is already over 1 at 0.3 eV, the lowest energy that is looked at, so no onset is given. A clear window, in which it stays under 1 just above the plasmon, is looked for only where the plasmon lies under 5 eV.", "At 633 nm, depending on the polarisation, it reflects 65% along a, 60% along b and 61% along c, a contrast of 5 points.", "The absorption of a small sphere of it in water has no strong, clear peak between 0.5 and 5 eV, but rises to 56 μm² per μm³ by 5 eV. The sphere's plasmon needs ε₁ near −3.5 and a small ε₂.", "From 2.23 eV to 2.58 eV, ε₁ is negative for one polarisation and positive for another. But to count as hyperbolic it has to be larger in size than ε₂ in both, and no such range is 0.05 eV wide. Within that stretch it comes nearest at 2.40 eV, where ε is 1.7 + 42i along a, 8.6 + 50i along b and −4.3 + 31i along c."]}, "run_times": {"this_property": ["r²SCAN single point with independent-particle optics (4 atoms, 1,008 k-points, 504-point k-mesh for the optics, 71 bands, k·p interpolation between the k-points): 44 s on 4 vCPUs (AMD EPYC)."]}}